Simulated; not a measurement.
{"formula": "Ba3Po2Se", "space_group": "P-3m1", "property": "Bader charges", "method": {"name": "r²SCAN+rVV10, with Bader's analysis of the density", "program": "our DFT code", "known_error": "In our tests on over 100 crystals, our DFT code's and VASP's mean charges of an element differed by 0.01 e in the median, and by about 0.3 e at most, in perchlorates, where our DFT code's match a calculation with all the electrons."}, "notes": ["A Bader charge is not an oxidation state: in a salt it's usually smaller, and in an alloy it also counts how the atoms share the space.", "Our own script averages the atoms' charges, and gives any maximum of the density on a bond between two like atoms of a non-metal or metalloid to those atoms.", "The values leave out spin–orbit coupling.", "The remaining notes are on the crystal's structure and ground state.", "Nearly all the compounds of Po from which the hull is built are copies of like elements' compounds, so a missing competing phase is likelier than usual.", "Without spin–orbit coupling, the gap in r²SCAN+rVV10 of a compound of Pb, Bi or Po can be far wider than the real one, as it is in PbTe and Bi₂Te₃.", "With spin–orbit coupling a gap in r²SCAN+rVV10 is usually too narrow, so it needn't be nearer the real one than the gap without."], "structure": {"cell": {"a": 4.916, "c": 12.101}, "sites": [["Ba", "1a", 0, 0, 0], ["Ba", "2d", "1/3", "2/3", 0.3506], ["Po", "2d", "1/3", "2/3", 0.8249], ["Se", "1b", 0, 0, 0.5]], "relaxed_in": "r²SCAN+rVV10", "starting_structure": "a guess, made by putting other elements into another crystal's structure, with its cell estimated from like compounds, by learned potentials and a fit to DFT's volumes"}, "values": {"mean_charges_e": {"Ba": 1.4, "Po": -1.37, "Se": -1.46}, "mean_basin_volumes_Å3": {"Ba": 29.9, "Po": 58.6, "Se": 46.2}}, "ground_state": {"method": "r²SCAN+rVV10", "program": "our DFT code", "energy_above_hull_meV_per_atom": 19, "magnetic_order": "none"}, "run_times": {"this_property": ["Our DFT code, r²SCAN+rVV10 single point with Bader charges (6 atoms, 144 k-points): 22 s on 4 vCPUs (Intel Xeon)."]}}